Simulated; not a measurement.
{"formula": "Ga2AlVO6", "space_group": "C2/c", "property": "effective masses", "method": {"name": "r²SCAN+U without spin–orbit coupling or phonons, as the bare bands' conductivity masses, averaged over each edge's carriers at 300 K", "program": "The DFT code and BoltzTraP2 26.3.1"}, "notes": ["A carrier's mass is the harmonic mean over directions.", "The distance to the next band is the least at one k-point, among the states within 0.1 eV of the edge.", "The moments are held in their order, which a real crystal may have lost at 300 K. Another order, even of nearly the same energy, can halve or double a heavy mass.", "Values are capped at 50 mₑ. A heavier mass is only rough, and the interpolation's noise can make it far too light.", "These masses can depend strongly on the U, and with the same U two codes differed by a quarter in one of our tests. Real carriers in such a crystal may hop as small polarons, which are left out.", "Coordinates of k are in the reciprocal axes of the conventional cell.", "The remaining notes are on the crystal's structure and ground state.", "In our tests on oxides, the gap in r²SCAN with a U missed measured ones by 0.5 eV on average, and was about as often too wide as too narrow.", "r²SCAN+U can choose the wrong magnetic order, or give one to a crystal that really has none."], "caution": "Some of these results are doubtful; see the notes after them.", "values": {"electron_mass_mₑ": 30, "electron_masses_by_direction_mₑ": {"along b": 22, "at 18° from [10−1]": 24, "at 15° from [101]": "over 50"}, "electron_density_of_states_mass_mₑ": 14, "effective_density_of_conduction_states_at_300_K_per_cm3": 1.3e+21, "conduction_bottom_at": "zone-boundary point k = (1, 0, 0)", "distance_to_the_next_conduction_band_of_its_spin_eV": 0.6, "hole_mass_mₑ": 6.6, "hole_masses_by_direction_mₑ": {"at 3° from the normal to the ab plane": 4.1, "at 3° from a": 8.6, "along b": 10}, "hole_density_of_states_mass_mₑ": 5.6, "effective_density_of_valence_states_at_300_K_per_cm3": 3.4e+20, "valence_top_at": "zone-boundary point k = (1, 0, 0)", "distance_to_the_next_valence_band_of_its_spin_eV": 0.13}, "structure": {"cell": {"a": 9.393, "b": 8.611, "c": 5.131, "beta": 97.61}, "sites": [["Ga", "8f", 0.1886, 0.0963, 0.2981], ["Al", "4e", 0, 0.7685, 0.25], ["V", "4e", 0, 0.4091, 0.25], ["O", "8f", 0.1057, 0.2517, 0.089], ["O", "8f", 0.1121, 0.4044, 0.6277], ["O", "8f", 0.129, 0.0879, 0.6292]], "relaxed_in": "r²SCAN+U (U = 1 eV on V)", "starting_structure": "a calculated one from the Alexandria database"}, "ground_state": {"method": "r²SCAN+U", "program": "dft", "energy_above_hull_meV_per_atom": 0, "magnetic_order": "antiferromagnetic"}, "notes_on_the_results": {"notes": ["Electrons, whose edge lies at the zone-boundary point k = (1, 0, 0): 22.0 mₑ along b, 23.9 at 18° from [10−1] and 71 at 15° from [101], with a harmonic mean of 29.6. Their density-of-states mass, with all bands and valleys, is 14.2 mₑ. At the edge's own wavevector, the next band of its spin lies 1.17 eV higher. Among the states within 0.1 eV of the edge, that vertical distance falls to about 0.60 eV.", "The gap of these bands, 1.82 eV, is well under HSE06's, 3.35, but HSE06 can overstate the gaps of such compounds, so either may be the nearer."], "on_the_method": {"known_error": "We have no test on magnets or on bands as narrow as its electrons' and holes', whose masses depend strongly on the functional and the U, and whose real carriers often hop as small polarons."}}, "run_times": {"this_property": ["r²SCAN+U single point with band energies, 4 runs (20 atoms, 196 k-points, spin-polarised): from 38 s (bands at 78 k-points) to 77 s (bands at 320 k-points) on 16 vCPUs (AMD EPYC), summing to 4.0 min.", "BoltzTraP2, band interpolation and Boltzmann transport (20 atoms, 6 bands, 159 irreducible k-points): 4 s on 4 vCPUs (AMD EPYC).", "Together these used 63 vCPU-minutes."]}}